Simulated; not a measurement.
{"formula": "Na3VF6", "space_group": "P2_1/c", "property": "surface energy and band edges", "of": {"face": "(1 0 -1)", "termination": "F, with F at 0.65 Å beneath it as cut"}, "method": {"name": "r²SCAN+U (U = 1 eV on V) on a slab, with HSE06 for the band edges that are marked so", "program": "dft", "known_error": "Magnets with a gap are untested, and on ten faces of other crystals ionisation energies were on average 0.8 eV too low in r²SCAN and 0.4 eV off in HSE06, and up to 1.7 and 1.1 too low. No slab in those tests had a U."}, "notes": ["The slab was started in the crystal's magnetic order, and no other was tried at the face.", "The band edges are the crystal's own, and leave out the face's states in the gap.", "The moments are sizes, for each element's outermost atoms, however deep those lie. Each is within a sphere whose radius is about 0.4 of its atom's shortest bond, so a change in that bond at the face changes the value by that alone.", "The cut isn't flat, but goes round some atoms.", "The cut breaks 26.5 Na–F (2.21 to 2.75 Å) bonds per nm², for the two new faces together.", "The slab is bare and stoichiometric. A learned potential (PET-OMat) chose its cut and starting positions, from which r²SCAN+U relaxed it, with its middle held. A reconstruction may have been missed.", "The remaining notes are on the crystal's structure and ground state.", "In our tests on five chlorides and bromides, the gap in r²SCAN with a U was up to 1.5 eV too narrow. We have tested no fluoride, whose gap may be several eV too narrow.", "r²SCAN+U can choose the wrong magnetic order, or give one to a crystal that really has none."], "caution": "Some of these results are doubtful; see the notes after them.", "values": {"surface_energy_J_per_m2": 0.55, "ionisation_energy_eV": 5.73, "electron_affinity_eV": 3.83, "ionisation_energy_hse06_eV": 6.8, "electron_affinity_hse06_eV": 3.08, "gap_at_face_eV": 1.42, "filled_surface_states_above_valence_top_eV": 0.48, "tensile_surface_stress_averaged_over_directions_N_per_m": -0.2, "outer_atoms_move_out_from_slab_middle_A": {"F": -0.17}, "moment_within_spheres_of_topmost_atoms_μB": {"V": 1.48}, "their_moment_within_spheres_in_the_crystal_μB": {"V": 1.54}}, "structure": {"cell": {"a": 5.454, "b": 5.729, "c": 9.534, "beta": 124.1}, "sites": [["Na", "2a", 0, 0, 0], ["Na", "4e", 0.2225, 0.0635, 0.7443], ["V", "2d", 0.5, 0, 0.5], ["F", "4e", 0.1553, 0.18, 0.4443], ["F", "4e", 0.2563, 0.7199, 0.4257], ["F", "4e", 0.3956, 0.0584, 0.2711]], "relaxed_in": "r²SCAN+U (U = 1 eV on V)", "starting_structure": "a calculated one from the Materials Project", "slab": {"atoms": 60, "thickness_A": 16.4, "surface_cell": {"a": 5.73, "b": 7.9, "gamma": 90.0}}}, "ground_state": {"method": "r²SCAN+U", "program": "dft", "energy_above_hull_meV_per_atom": 0, "magnetic_order": "ferromagnetic", "kind_of_order_is_decided_in_this_method": false}, "notes_on_the_results": {"notes": ["In HSE06 the crystal and the slab may have their open shells in different states, so its band edges are less sure.", "In the slab's middle, the orbitals that have a U started from the crystal's own filling. Near its faces they went on from a thinner slab's, which had started from that too. The free atoms were slightly shaken. Some or all of the outer V ions ended in another filling than the crystal's. The outer ions' other fillings weren't searched, and one may lie lower.", "The remaining notes are on the crystal's structure and ground state.", "The magnetic order is undecided, since the lowest states are too close to rank with confidence."]}, "run_times": {"this_property": ["The learned potential PET-OMat, first guess at the structure, which DFT may not use (20 atoms): 10 s on 4 vCPUs (Intel Xeon).", "The learned potential PET-OMat, screening and relaxations of candidate slabs, 4 runs (at most 96 atoms): from 87 s (1 face) to 7.3 min (14 faces) on 16 vCPUs (AMD EPYC), summing to 12 min.", "r²SCAN+U relaxation in a fixed cell, 9 runs (spin-polarised): from 31 s (20 atoms, 60 k-points, 5 steps) to 1.9 min (40 atoms, 9 k-points, cell with vacuum, 7 steps) on 16 vCPUs (AMD EPYC), summing to 11 min.", "r²SCAN+U single point, 12 runs (spin-polarised): from 8 s (20 atoms, 60 k-points) to 72 s (60 atoms, 16 k-points, cell with vacuum) on 16 vCPUs (AMD EPYC), summing to 5.7 min.", "r²SCAN+U single point with band energies, 3 runs (60 atoms, spin-polarised, cell with vacuum): from 1.9 min (16 k-points, bands at 38 k-points) to 2.5 min (12 k-points, bands at 29 k-points) on 16 vCPUs (AMD EPYC), summing to 6.8 min.", "r²SCAN+U single point with band energies (20 atoms, 36 k-points, bands at 1 k-point, spin-polarised): 17 s on 4 vCPUs (Intel Xeon).", "HSE06 single point with band energies (20 atoms, 36 k-points, bands at 6 k-points, spin-polarised): 72 s on 16 vCPUs (AMD EPYC).", "HSE06 single point, 2 runs (40 atoms, spin-polarised, cell with vacuum): 45 min (9 k-points) and 1.7 h (6 k-points) on 16 vCPUs.", "HSE06 single point, with its SCF unconverged, 2 runs (40 atoms, 6 k-points, spin-polarised, cell with vacuum): 3.7 to 6.9 min each on 16 vCPUs (AMD EPYC).", "Together these used 52 vCPU-hours.", "These runs were for 3 cuts of its faces together."]}}